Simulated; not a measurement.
{"formula": "BiSiTe3", "space_group": "R-3", "property": "dielectric response", "method": {"name": "r²SCAN perturbation theory for the field, and r²SCAN+rVV10 finite displacements for the vibrations, at 0 K", "program": "dft", "known_error": "In our tests of r²SCAN on salts of Pb or Bi, without spin–orbit coupling, the static permittivity was typically 17% from the measured one and up to 68% (12 crystals), and the electronic permittivity was typically 26% too low where it was over 10 (6 crystals)."}, "notes": ["The indices and the reflectance, at normal incidence, hold well below the gap and above the vibrations, and the polarisability is by Clausius and Mossotti's relation. A single permittivity is a mean over directions, and the single index and the reflectance follow from the mean electronic permittivity. The principal indices are listed lowest first, and the birefringence is their spread.", "Tensors have x along a and y in the plane of a and b, and a Born tensor is that of the atom at its site's listed position, with a row for each direction of the field.", "The listed frequencies are harmonic, at Γ and transverse, with each degenerate set given once. Stability away from Γ wasn't calculated.", "The remaining notes are on the crystal's structure and ground state.", "The ground state's two gaps alone don't show whether spin–orbit coupling has inverted the bands.", "Without spin–orbit coupling, the gap in r²SCAN+rVV10 of a compound of Pb, Bi or Po can be far wider than the real one, as it is in PbTe and Bi₂Te₃.", "With spin–orbit coupling a gap in r²SCAN+rVV10 is usually too narrow, unless the bands are inverted, so it needn't be nearer the real one than the gap without."], "caution": "Some of these results are doubtful; see the notes after them.", "values": {"static_permittivity": 25.0, "electronic_permittivity": 13.1, "ionic_permittivity": 11.9, "refractive_index": 3.62, "principal_refractive_indices": [3.024, 3.888, 3.888], "birefringence": 0.864, "reflectance_below_the_gap": 0.322, "electronic_polarisability_Å3_per_formula_unit": 32.2, "static_permittivity_tensor": [[32.5, 0, 0], [0, 32.5, 0], [0, 0, 10.1]], "electronic_permittivity_tensor": [[15.1, 0, 0], [0, 15.1, 0], [0, 0, 9.14]], "born_charges_e": [{"site": "Bi", "mean": 4.89, "tensor": [[6.2, 0.09, 0], [-0.09, 6.2, 0], [0, 0, 2.25]]}, {"site": "Si", "mean": 1.75, "tensor": [[2.8, -0.07, 0], [0.07, 2.8, 0], [0, 0, -0.34]]}, {"site": "Te", "mean": -2.21, "tensor": [[-3.0, 0.05, -0.52], [0.06, -3.0, 0.94], [-0.29, 0.45, -0.64]]}], "infrared_active_frequencies_cm-1": [72, 76, 81, 90, 104, 139, 239, 345], "permittivity_that_each_adds": [2.47, 0.14, 8.18, 0.0, 0.4, 0.18, 0.0, 0.54], "other_optical_frequencies_cm-1": [31, 64, 74, 82, 100, 105, 110, 139, 341, 495], "highest_polar_longitudinal_frequency_cm-1": 354}, "structure": {"cell": {"a": 7.302, "c": 21.84}, "sites": [["Bi", "6c", 0, 0, 0.1671], ["Si", "6c", 0, 0, 0.4471], ["Te", "18f", 0.002, 0.3272, 0.591]], "relaxed_in": "r²SCAN+rVV10", "starting_structure": "a calculated one from the Open Quantum Materials Database"}, "ground_state": {"method": "r²SCAN+rVV10", "program": "dft", "energy_above_hull_meV_per_atom": 0, "magnetic_order": "none"}, "notes_on_the_results": {"notes": ["The least direct gap is only 1.02 eV in r²SCAN, whose gaps are usually too narrow, and spin–orbit coupling is left out, so the electronic permittivity and the figures that follow from it may be far off.", "Of the 11.9 that the ions add to the mean permittivity, 8.18 comes from the vibration at 81 cm⁻¹ (kinetic energy 73% Te and 26% Bi) and 2.47 from that at 72 cm⁻¹ (57% Te and 37% Bi). The polar vibrations' mean frequency, weighted by what each adds and taken over inverse squares, is 81 cm⁻¹.", "The lowest optical vibration's kinetic energy is 60% Bi and 40% Te, and the highest one's 99% Si.", "Spin–orbit coupling more than halves the gap in r²SCAN+rVV10, so these values, which leave it out, may be far off.", "The structure's symmetry forbids piezoelectricity."]}, "run_times": {"this_property": ["r²SCAN+rVV10 finite-difference Γ-point phonons with their ground state (10 atoms, 81 k-points): 74 s on 16 vCPUs (AMD EPYC).", "r²SCAN DFPT permittivity and Born charges with their ground state (10 atoms, 81 k-points, further k-points of its own for the field's response): 1.7 min on 16 vCPUs (AMD EPYC).", "Together these used 47 vCPU-minutes."]}}